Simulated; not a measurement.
{"series": "Guests put into the same voids of amorphous Ru₇₀Ta₃₀, in which only the guest changes", "guest": "Be", "host": "amorphous Ru₇₀Ta₃₀", "what": "One extra Be atom, put in turn into each cell's roomiest void and the roomiest that lies 4.5 Å or more from that, and the lowest way that was found out of the place in which it comes to rest. That can be the site of a host atom, which it has pushed away. These are single hops, often uphill or with neighbours moving too, and not a path across the film.", "method": "Plane-wave PAW DFT in our DFT code, in neutral cells at the host's own lattice, with a Gaussian smearing of 0.1 eV and no vibrational terms. r²SCAN relaxed the atoms to about 0.025 eV/Å, and ran climbing-image elastic bands to 0.06, at the one k-point (¼, ¼, ¼) and without the program's default test that a top has only one unstable direction. Its energies are single points with a search for lower electronic states, on a shifted 2×2×2 mesh, with a smooth cutoff centred on 510 eV, and are extrapolated to no smearing. PBEsol and RPBE have the same structures, scaled to the host's volume in that functional, with no relaxation or search of their own, so a very low barrier can come out negative. They start from r²SCAN's state, or for a foreign guest from V to Ni afresh, with a moment on it.", "search": "The learned potential PET-MAD-S 1.6 let the guest fall, up to six times, to any lower state that it found within 2 Å or behind a barrier under 0.3 eV. It then pulled it in up to 16 directions until it rested in a well 2 Å or more away, and relaxed up to six of those paths. r²SCAN ran up to four of the lowest. From r²SCAN's start, another learned potential then made bands to up to 32 points around the guest, and r²SCAN ran up to three of the lowest. Where r²SCAN met a lower start, both searches proposed again from there, for up to six rounds in all. r²SCAN's lowest band from the last start that moves the guest 1.8 Å or more is given, with any that ends in a well preferred.", "definitions": "The solution energy is the cell's with the guest, less the host's and that of an atom of the guest's element. Where the host relaxed to a lower state once the guest was taken out, that state is the reference (host_settled_by_eV). The barrier is the path's top over its start, and the top over the element is the sum of those two. Any settling of the glass along the path counts in its top and end. An element's reference is its crystal, relaxed in each functional: hexagonal close-packed Be. A rate is (kT/h) exp(−barrier/kT), with that prefactor assumed, for a guest that is already at the start. It ignores the hop back, and so is no rate of diffusion. Neighbours lie within 0.45 Å of the sum of the two covalent radii. Charges and volumes are Bader's, and are null where the program warned of unstable basins at or beside the guest, and for Be, whose charges proved erratic. Moments are Hirshfeld's, and in a host that is otherwise no magnet a small one on the cell alone may be an artefact. atoms_near lists those within 3.6 Å of the guest, by their x, y and z from it in Å. band is at the one k-point, and gives each image's distance of the guest from its start in Å, and its energy in eV. Of the other bands, an unfinished one was usually stopped as too high, so its top is no saddle, and one to no well ends under 0.05 eV below its top. band's_warnings are the program's own codes. estimated_change_at_a_relaxed_volume_eV comes from the pressures and the bulk modulus, and isn't included in any value.", "lab_check": "This missed its check. In 16 scored cases in glasses of metals alone, the main method's mean barrier was on average 48% from the measured activation energy of diffusion (Hahn et al., 1987; Dörner and Mehrer, 1991; Sharma et al., 1994; Faupel et al., 2003; Rigoni et al., 2024), and too low in all, where our mark was 20%. So these single hops' barriers and rates shouldn't be taken for those of long-range diffusion. Changes between guests in one glass were off by a mean of 0.18 eV, or 65% of their measured size, and 8 of the 8 over 0.3 eV had the right sign. Ag's mean barrier in CuZr was 32% over a doubtful measurement that we had set aside beforehand. No solution energy was checked.", "known_errors": "Sites differ, so in nitrides and carbides a case's mean solution energy has a standard error of about 0.24 eV (34% of its typical size), and its mean barrier one of 0.23 eV (18%). In other hosts those are 0.16 eV (26%) and 0.18 eV (16%). A missed path leaves a barrier too high, and a missed site leaves a solution energy too high and usually its barrier too low. A settling of the glass that no run exposed counts as binding, and leaves a solution energy too low. The later rounds of the search lowered the first round's top by over 0.1 eV in 161 of 791 voids. In 5% of hops the motion across the top is chiefly the host's, so the barrier of the guest's own step may differ. In 15 cases, a search twice as hard from another seed moved 90 solution energies by a mean of 0.24 eV (31% of their mean size): 22 down and 14 up by over 0.1 eV, and at worst by 2.0. It moved 88 barriers by a mean of 0.29 eV (22% of their mean size): 22 down and 24 up by over 0.1 eV, and at worst by 2.5. It moved those 15 cases' mean barriers by a mean of 0.16 eV (12% of their mean size). Going from the one k-point to the mesh moved 1309 barriers of voids and vacancies by a mean of 0.05 eV (5% of their mean size), and a 3×3×3 mesh then moved 16 voids' barriers by a mean of 0.02 eV (1% of their mean size). VASP's r²SCAN, on the same structures, differed from 23 barriers by a mean of 0.005 eV (0.5% of their mean size). The test of a top's order left 13 voids' barriers unchanged, 12 of them in metallic glasses. Three more, in trial cells of nitrides, gave no comparison, as the repeat found a lower start. No larger cell was tried.", "the_host": {"cells": "3 periodic cells with no surface, chosen from four or five for a low energy and no strong Bragg peak, though so small a cell can be partly ordered or demixed. Learned potentials quenched them from the melt (NEP89, under 1 GPa, at about 100 K/ps; PET-MAD-S 1.6 at about 60 K/ps). The learned PET-MAD-S 1.6 annealed each briefly and kept whichever of 460 or more local disturbances, swaps of unlike atoms among them, lowered it, and r²SCAN relaxed it to about zero stress. Such a glass can still settle further, and a deposited film can be more porous, less pure or crystalline.", "atoms_in_a_cell": {"Ru": 70, "Ta": 30}, "in_r²SCAN_without_spin": {"density_g_cm3": 13.65, "one_cell's_rough_bulk_modulus_GPa": 280, "states_at_the_Fermi_level_per_eV_and_atom": 0.82, "mean_Bader_charges_e": {"Ru": -0.55, "Ta": 1.28}}}, "over_the_voids": {"solution_energy_eV": {"count": 6, "mean": {"r²SCAN": -0.54, "PBEsol": -0.52, "RPBE": -0.52}, "r²SCAN's_range": [-1.21, 0.02], "r²SCAN's_standard_error": 0.23, "methods'_agreement_beyond_0.05_eV": {"on_each_member's_sign": {"agree": 4, "disagree": 0, "too_close_to_tell": 2}, "on_each_pair's_order": {"agree": 13, "disagree": 1, "too_close_to_tell": 1}}}, "barrier_eV": {"count": 6, "mean": {"r²SCAN": 1.22, "PBEsol": 1.3, "RPBE": 1.17}, "r²SCAN's_range": [0.32, 2.22], "r²SCAN's_standard_error": 0.31, "methods'_agreement_beyond_0.05_eV": {"on_each_member's_sign": {"agree": 6, "disagree": 0}, "on_each_pair's_order": {"agree": 13, "disagree": 0, "too_close_to_tell": 2}}}, "top_over_the_element_eV": {"count": 6, "mean": {"r²SCAN": 0.68, "PBEsol": 0.78, "RPBE": 0.65}, "r²SCAN's_range": [0.27, 1.09], "r²SCAN's_standard_error": 0.13, "methods'_agreement_beyond_0.05_eV": {"on_each_member's_sign": {"agree": 6, "disagree": 0}, "on_each_pair's_order": {"agree": 14, "disagree": 0, "too_close_to_tell": 1}}}}, "voids": [{"cell": 1, "solution_energy_eV": {"r²SCAN": 0.02, "PBEsol": 0.08, "RPBE": 0.02}, "barrier_eV": {"r²SCAN": 0.78, "PBEsol": 0.72, "RPBE": 0.69}, "top_over_the_element_eV": {"r²SCAN": 0.8, "PBEsol": 0.79, "RPBE": 0.71}, "end_over_start_eV": {"r²SCAN": 0.09, "PBEsol": 0.09, "RPBE": 0.07}, "log10_of_the_hop's_rate_per_s": {"100 °C": {"r²SCAN": 2.3, "PBEsol": 3.2, "RPBE": 3.6, "spread": 1.3}, "400 °C": {"r²SCAN": 7.3, "PBEsol": 7.8, "RPBE": 8.0, "spread": 0.7}}, "in_r²SCAN": {"start's_distance_from_the_void_Å": 0.6, "at_the_start": {"neighbours": {"Ru": {"count": 6, "shortest_Å": 2.14, "mean_Å": 2.45}, "Ta": {"count": 3, "shortest_Å": 2.48, "mean_Å": 2.59}}, "charge_e": null, "moment_μB": 0.0, "atoms_near": "Ru -0.68 0.55 -1.95; Ru 2.06 -0.68 0.30; Ru -0.45 -1.17 1.95; Ta 0.64 1.27 2.03; Ru 1.66 1.70 -0.75; Ta -1.91 -1.54 -0.58; Ru 0.46 -1.95 -1.79; Ta -2.46 1.16 0.54; Ru -0.60 2.78 -0.15; Ta 0.89 -3.24 0.50; Ru 2.25 -0.02 -2.69"}, "host_atoms_displaced_over_1_Å_at_the_start": {}, "rise_in_the_cell's_pressure_on_insertion_GPa": 1.26, "estimated_change_at_a_relaxed_volume_eV": {"solution_energy": -0.03, "barrier": -0.02}, "at_the_top": {"neighbours": {"Ru": {"count": 5, "shortest_Å": 2.08, "mean_Å": 2.34}, "Ta": {"count": 3, "shortest_Å": 2.43, "mean_Å": 2.64}}, "charge_e": null, "moment_μB": 0.0, "atoms_near": "Ru 0.05 -0.94 -1.85; Ru -0.63 2.03 0.62; Ru 2.16 0.58 -0.55; Ta -2.27 -0.03 0.88; Ru 1.67 -1.77 0.21; Ta 1.08 0.01 2.25; Ru -1.72 1.05 -1.73; Ta -1.34 -2.66 -0.28; Ru -0.20 -2.32 2.19; Ta 0.91 1.25 -2.95; Ru 1.75 2.43 1.52"}, "moving_most_across_the_top": "the guest", "at_the_end": {"neighbours": {"Ru": {"count": 6, "shortest_Å": 2.15, "mean_Å": 2.35}, "Ta": {"count": 4, "shortest_Å": 2.64, "mean_Å": 2.82}}, "charge_e": null, "moment_μB": 0.0}, "jump_Å": 2.6, "neighbours_left_behind": 4, "other_atoms_that_moved_over_1_Å": ["Ru 1.4"], "band": [[0.0, 0.0], [0.4, 0.13], [0.7, 0.12], [0.9, 0.61], [1.3], [1.7, 0.78], [2.3, 0.39], [2.6, 0.28]], "other_bands'_tops_eV": ["0.97", "1.15", "1.18", "1.18 (unfinished)", "1.43 (unfinished)"], "moved_with_spin": false, "rise_in_the_cell's_pressure_from_start_to_top_GPa": 0.31}}, {"cell": 1, "solution_energy_eV": {"r²SCAN": -0.12, "PBEsol": -0.08, "RPBE": -0.13}, "barrier_eV": {"r²SCAN": 0.59, "PBEsol": 0.68, "RPBE": 0.59}, "top_over_the_element_eV": {"r²SCAN": 0.46, "PBEsol": 0.59, "RPBE": 0.46}, "end_over_start_eV": {"r²SCAN": 0.47, "PBEsol": 0.57, "RPBE": 0.48}, "log10_of_the_hop's_rate_per_s": {"100 °C": {"r²SCAN": 5.0, "PBEsol": 3.8, "RPBE": 4.9, "spread": 1.2}, "400 °C": {"r²SCAN": 8.8, "PBEsol": 8.1, "RPBE": 8.7, "spread": 0.7}}, "in_r²SCAN": {"start's_distance_from_the_void_Å": 0.8, "at_the_start": {"neighbours": {"Ru": {"count": 7, "shortest_Å": 2.16, "mean_Å": 2.33}, "Ta": {"count": 2, "shortest_Å": 2.84, "mean_Å": 2.88}}, "charge_e": null, "moment_μB": 0.0, "atoms_near": "Ru -0.49 2.06 -0.39; Ru 0.00 -0.91 1.97; Ru -0.94 -1.93 -0.62; Ru 1.32 0.42 -1.78; Ru 1.83 1.31 0.91; Ru 2.12 -1.22 0.40; Ru -1.65 0.30 -1.94; Ta -2.69 0.77 0.50; Ta -0.31 1.75 2.32; Ta 0.38 -1.67 -2.83; Ta 0.26 -3.36 1.08"}, "host_atoms_displaced_over_1_Å_at_the_start": {}, "rise_in_the_cell's_pressure_on_insertion_GPa": 1.41, "estimated_change_at_a_relaxed_volume_eV": {"solution_energy": -0.04, "barrier": -0.02}, "at_the_top": {"neighbours": {"Ru": {"count": 7, "shortest_Å": 2.21, "mean_Å": 2.52}, "Ta": {"count": 2, "shortest_Å": 2.63, "mean_Å": 2.83}}, "charge_e": null, "moment_μB": 0.0, "atoms_near": "Ru -0.19 -2.05 -0.82; Ru 0.11 0.04 2.27; Ru -0.85 1.49 -1.59; Ru -0.14 2.37 0.94; Ta 1.94 1.71 -0.44; Ru 2.38 -1.28 -0.38; Ru -2.20 0.65 1.49; Ru 1.05 -0.40 -2.54; Ru -2.85 -0.72 -0.61; Ta -1.74 -2.14 1.27; Ru 0.93 -2.46 1.72; Ta -1.53 -0.65 -2.76; Ta 2.64 -0.25 1.95"}, "moving_most_across_the_top": "Ru, 2.3 Å from the guest", "at_the_end": {"neighbours": {"Ru": {"count": 6, "shortest_Å": 2.23, "mean_Å": 2.46}, "Ta": {"count": 2, "shortest_Å": 2.57, "mean_Å": 2.63}}, "charge_e": null, "moment_μB": 0.0}, "jump_Å": 2.55, "neighbours_left_behind": 6, "other_atoms_that_moved_over_1_Å": ["Ru 1.8"], "band": [[0.0, 0.0], [0.2, 0.1], [0.8, 0.5], [1.3, 0.62], [1.7, 0.58], [2.0, 0.65], [2.3], [2.5, 0.66], [2.5, 0.61]], "other_bands'_tops_eV": ["0.85", "0.85", "0.96 (unfinished)", "0.96 (unfinished)", "1.49 (unfinished)"], "moved_with_spin": false, "rise_in_the_cell's_pressure_from_start_to_top_GPa": 0.44}}, {"cell": 2, "solution_energy_eV": {"r²SCAN": -1.13, "PBEsol": -1.24, "RPBE": -1.09}, "barrier_eV": {"r²SCAN": 2.22, "PBEsol": 2.39, "RPBE": 2.13}, "top_over_the_element_eV": {"r²SCAN": 1.09, "PBEsol": 1.16, "RPBE": 1.04}, "end_over_start_eV": {"r²SCAN": 0.78, "PBEsol": 0.85}, "log10_of_the_hop's_rate_per_s": {"100 °C": {"r²SCAN": -17.1, "PBEsol": -19.4, "RPBE": -15.8, "spread": 3.6}, "400 °C": {"r²SCAN": -3.5, "PBEsol": -4.8, "RPBE": -2.8, "spread": 2.0}}, "in_r²SCAN": {"start's_distance_from_the_void_Å": 0.5, "at_the_start": {"neighbours": {"Ru": {"count": 5, "shortest_Å": 2.36, "mean_Å": 2.43}, "Ta": {"count": 4, "shortest_Å": 2.5, "mean_Å": 2.62}}, "charge_e": null, "moment_μB": 0.0, "atoms_near": "Ru -1.56 0.89 -1.53; Ru 0.56 -1.13 -2.06; Ru -2.11 0.58 1.06; Ru 0.00 2.44 0.24; Ru 0.76 -2.32 0.49; Ta 1.72 0.31 1.79; Ta -1.47 -1.94 -0.64; Ta 1.94 1.44 -1.06; Ta -0.92 -1.41 2.26; Ru 2.78 -1.04 -0.47; Ta -0.69 2.24 2.66"}, "host_atoms_displaced_over_1_Å_at_the_start": {}, "rise_in_the_cell's_pressure_on_insertion_GPa": 0.81, "estimated_change_at_a_relaxed_volume_eV": {"solution_energy": -0.01, "barrier": -0.07}, "at_the_top": {"neighbours": {"Ru": {"count": 6, "shortest_Å": 2.28, "mean_Å": 2.43}, "Ta": {"count": 3, "shortest_Å": 2.51, "mean_Å": 2.83}}, "charge_e": null, "moment_μB": 0.0, "atoms_near": "Ru -1.27 1.47 1.19; Ru -0.80 1.49 -1.64; Ru 1.98 0.66 1.11; Ru -1.60 -1.22 -1.34; Ta 0.95 -2.16 -0.87; Ru -1.94 -0.91 1.31; Ru 1.00 -1.80 1.68; Ta 0.84 2.79 -0.08; Ta 0.30 -0.45 -3.02; Ru -0.02 0.12 3.11; Ta 3.04 0.71 -1.23; Ru -0.97 -3.23 0.64; Ta -3.44 0.80 -0.53"}, "moving_most_across_the_top": "the guest", "at_the_end": {"neighbours": {"Ru": {"count": 5, "shortest_Å": 2.27, "mean_Å": 2.43}, "Ta": {"count": 4, "shortest_Å": 2.48, "mean_Å": 2.58}}, "charge_e": null, "moment_μB": 0.0}, "jump_Å": 3.03, "neighbours_left_behind": 7, "other_atoms_that_moved_over_1_Å": ["Ru 1.8"], "band": [[0.0, 0.0], [0.7, 0.92], [1.9, 2.19], [2.7, 2.28], [3.3, 2.28], [3.8, 1.83], [3.9, 1.29], [3.7, 0.99], [3.5, 0.88], [3.2, 0.93], [3.0, 0.83]], "other_bands'_tops_eV": ["2.28", "2.48", "2.19 (to no well)", "2.48 (unfinished)", "2.57 (unfinished)"], "moved_with_spin": false, "rise_in_the_cell's_pressure_from_start_to_top_GPa": 1.36}}, {"cell": 2, "doubts": ["Some of these results are doubtful; see the notes after them."], "solution_energy_eV": {"r²SCAN": -0.72, "PBEsol": -0.7, "RPBE": -0.72}, "barrier_eV": {"r²SCAN": 1.67, "PBEsol": 1.68, "RPBE": 1.59}, "top_over_the_element_eV": {"r²SCAN": 0.95, "RPBE": 0.88}, "end_over_start_eV": {"r²SCAN": 1.69, "PBEsol": 1.55, "RPBE": 1.58}, "log10_of_the_hop's_rate_per_s": {"100 °C": {"r²SCAN": -9.7, "PBEsol": -9.8, "RPBE": -8.6, "spread": 1.2}, "400 °C": {"r²SCAN": 0.6, "PBEsol": 0.6, "RPBE": 1.2, "spread": 0.6}}, "in_r²SCAN": {"start's_distance_from_the_void_Å": 0.4, "at_the_start": {"neighbours": {"Ru": {"count": 8, "shortest_Å": 2.26, "mean_Å": 2.38}, "Ta": {"count": 1, "shortest_Å": 2.69, "mean_Å": 2.69}}, "charge_e": null, "moment_μB": 0.0, "atoms_near": "Ru 1.38 -1.56 0.89; Ru -0.01 2.05 -0.99; Ru -1.42 -1.25 1.29; Ru 0.23 -0.61 -2.20; Ru 2.19 1.00 0.25; Ru -2.24 0.38 -0.83; Ru 0.53 0.69 2.26; Ru -0.73 -2.42 -0.92; Ta -1.65 1.67 1.32; Ta 2.23 1.12 -2.38; Ru 0.86 3.07 1.47; Ru 3.20 -1.08 -1.10"}, "host_atoms_displaced_over_1_Å_at_the_start": {}, "rise_in_the_cell's_pressure_on_insertion_GPa": 1.4, "estimated_change_at_a_relaxed_volume_eV": {"solution_energy": -0.03, "barrier": -0.01}, "at_the_top": {"neighbours": {"Ru": {"count": 6, "shortest_Å": 2.09, "mean_Å": 2.39}, "Ta": {"count": 2, "shortest_Å": 2.91, "mean_Å": 2.97}}, "charge_e": null, "moment_μB": 0.0, "atoms_near": "Ru -1.50 0.27 -1.43; Ru 0.37 -0.59 2.01; Ru 2.19 0.05 -0.76; Ru 1.15 1.97 0.82; Ru 1.11 -2.36 0.15; Ru -2.35 -0.27 1.39; Ta 0.85 2.14 -1.79; Ru -2.11 -1.93 -0.61; Ru -1.17 2.76 -0.19; Ta 0.69 -1.92 -2.24; Ru -0.64 1.68 2.71; Ru -1.05 -2.94 1.48; Ru 0.14 0.36 -3.44"}, "moving_most_across_the_top": "the guest", "at_the_end": {"neighbours": {"Ru": {"count": 7, "shortest_Å": 2.22, "mean_Å": 2.49}, "Ta": {"count": 3, "shortest_Å": 2.55, "mean_Å": 2.75}}, "charge_e": null, "moment_μB": 0.0}, "jump_Å": 3.02, "neighbours_left_behind": 6, "other_atoms_that_moved_over_1_Å": ["Ru 1.4", "Ta 1.1"], "band": [[0.0, 0.0], [0.3, 0.11], [0.5, 0.89], [1.6, 1.7], [2.1, 1.67], [2.4, 1.43], [2.6, 0.85], [2.4, 1.2], [2.6, 1.66], [3.0, 1.45], [3.0, 1.51]], "band's_warnings": ["neb_end_point"], "other_bands'_tops_eV": ["1.70", "1.70", "1.85", "1.86 (unfinished)"], "moved_with_spin": false, "rise_in_the_cell's_pressure_from_start_to_top_GPa": 0.24}, "notes_on_the_results": {"doubts": ["The end lies under 0.05 eV below the top, on the band or in the single points, so the guest may fall straight back."]}}, {"cell": 3, "solution_energy_eV": {"r²SCAN": -0.05, "PBEsol": -0.08, "RPBE": -0.08}, "barrier_eV": {"r²SCAN": 0.32, "PBEsol": 0.45, "RPBE": 0.36}, "top_over_the_element_eV": {"r²SCAN": 0.27, "PBEsol": 0.37, "RPBE": 0.29}, "end_over_start_eV": {"r²SCAN": -0.42, "PBEsol": -0.3, "RPBE": -0.34}, "log10_of_the_hop's_rate_per_s": {"100 °C": {"r²SCAN": 8.6, "PBEsol": 6.8, "RPBE": 8.0, "spread": 1.8}, "400 °C": {"r²SCAN": 10.8, "PBEsol": 9.8, "RPBE": 10.4, "spread": 1.0}}, "in_r²SCAN": {"start's_distance_from_the_void_Å": 0.7, "at_the_start": {"neighbours": {"Ru": {"count": 5, "shortest_Å": 2.21, "mean_Å": 2.44}, "Ta": {"count": 4, "shortest_Å": 2.34, "mean_Å": 2.59}}, "charge_e": null, "moment_μB": 0.0, "atoms_near": "Ru -0.56 -2.09 -0.46; Ta -0.66 2.20 -0.45; Ta 0.71 -1.27 1.89; Ru 0.34 1.42 1.98; Ru 2.09 -1.27 -0.44; Ru 1.99 1.48 -0.22; Ru -2.53 -0.28 -0.34; Ta 0.74 0.16 -2.46; Ta -2.23 0.87 1.87; Ru -1.88 0.95 -2.52; Ru -1.99 -1.98 1.97; Ru 2.92 0.18 2.05"}, "host_atoms_displaced_over_1_Å_at_the_start": {}, "rise_in_the_cell's_pressure_on_insertion_GPa": 1.29, "estimated_change_at_a_relaxed_volume_eV": {"solution_energy": -0.03, "barrier": -0.02}, "at_the_top": {"neighbours": {"Ru": {"count": 4, "shortest_Å": 2.12, "mean_Å": 2.36}, "Ta": {"count": 4, "shortest_Å": 2.41, "mean_Å": 2.63}}, "charge_e": null, "moment_μB": 0.0, "atoms_near": "Ru -0.33 -2.04 0.48; Ru -2.24 -0.07 0.49; Ta 1.39 0.81 -1.80; Ta -0.27 2.39 0.38; Ru -1.37 1.15 -1.73; Ru 2.37 -0.89 0.18; Ta 0.93 -0.75 2.38; Ta -2.01 -1.50 -1.65; Ru 2.43 1.87 0.57; Ru 0.70 1.78 2.77; Ta -1.95 1.17 2.65"}, "moving_most_across_the_top": "the guest", "at_the_end": {"neighbours": {"Ru": {"count": 6, "shortest_Å": 2.18, "mean_Å": 2.42}, "Ta": {"count": 2, "shortest_Å": 2.43, "mean_Å": 2.5}}, "charge_e": null, "moment_μB": 0.0}, "jump_Å": 3.03, "neighbours_left_behind": 7, "other_atoms_that_moved_over_1_Å": [], "band": [[0.0, 0.0], [0.3, 0.15], [0.9, 0.37], [1.1, 0.32], [1.5, 0.19], [1.8, 0.18], [2.2, 0.14], [2.5, -0.03], [2.8, -0.32], [3.0, -0.39]], "other_bands'_tops_eV": ["0.37", "0.75 (unfinished)", "0.85 (unfinished)", "0.88 (unfinished)"], "moved_with_spin": false, "rise_in_the_cell's_pressure_from_start_to_top_GPa": 0.37}}, {"cell": 3, "solution_energy_eV": {"r²SCAN": -1.21, "PBEsol": -1.11, "RPBE": -1.11}, "barrier_eV": {"r²SCAN": 1.74, "PBEsol": 1.89, "RPBE": 1.64}, "top_over_the_element_eV": {"r²SCAN": 0.53, "PBEsol": 0.78, "RPBE": 0.53}, "end_over_start_eV": {"r²SCAN": 1.18, "PBEsol": 1.22, "RPBE": 1.12}, "log10_of_the_hop's_rate_per_s": {"100 °C": {"r²SCAN": -10.6, "PBEsol": -12.6, "RPBE": -9.3, "spread": 3.3}, "400 °C": {"r²SCAN": 0.1, "PBEsol": -1.0, "RPBE": 0.9, "spread": 1.9}}, "in_r²SCAN": {"start's_distance_from_the_void_Å": 0.5, "at_the_start": {"neighbours": {"Ru": {"count": 5, "shortest_Å": 2.27, "mean_Å": 2.39}, "Ta": {"count": 4, "shortest_Å": 2.59, "mean_Å": 2.72}}, "charge_e": null, "moment_μB": 0.0, "cell's_moment_μB": 0.8, "atoms_near": "Ru 0.92 -0.47 -2.03; Ru -0.11 2.04 1.12; Ru -2.02 0.23 1.22; Ru 2.13 1.10 0.30; Ru 1.15 -2.26 -0.17; Ta 0.84 -0.53 2.39; Ta -1.70 -1.92 -0.55; Ta -1.66 0.57 -1.95; Ta 0.43 2.70 -1.31; Ru -0.82 -2.47 1.83; Ru 3.16 -1.24 0.86; Ru -2.32 2.62 -0.46"}, "host_atoms_displaced_over_1_Å_at_the_start": {}, "rise_in_the_cell's_pressure_on_insertion_GPa": 1.22, "estimated_change_at_a_relaxed_volume_eV": {"solution_energy": -0.03, "barrier": -0.07}, "at_the_top": {"neighbours": {"Ru": {"count": 5, "shortest_Å": 2.12, "mean_Å": 2.19}, "Ta": {"count": 2, "shortest_Å": 2.47, "mean_Å": 2.77}}, "charge_e": null, "moment_μB": 0.0, "atoms_near": "Ru -1.36 -0.17 -1.61; Ru 1.26 -0.63 1.61; Ru 0.31 1.90 0.93; Ru -0.81 -1.90 0.56; Ru 1.41 -1.10 -1.61; Ta 1.02 1.61 -1.57; Ta -1.15 0.06 2.85; Ru -2.03 2.48 1.63"}, "moving_most_across_the_top": "the guest", "at_the_end": {"neighbours": {"Ru": {"count": 7, "shortest_Å": 2.22, "mean_Å": 2.5}, "Ta": {"count": 2, "shortest_Å": 2.82, "mean_Å": 2.84}}, "charge_e": null, "moment_μB": 0.0}, "jump_Å": 3.62, "neighbours_left_behind": 6, "other_atoms_that_moved_over_1_Å": [], "band": [[0.0, 0.0], [0.3, 0.24], [0.7, 0.6], [1.2, 1.1], [1.8, 1.54], [2.1, 1.67], [2.5, 1.63], [2.8, 1.57], [3.2, 1.35], [3.5, 1.09], [3.6, 1.02]], "other_bands'_tops_eV": ["1.80", "1.90", "1.90", "1.90", "1.95"], "moved_with_spin": false, "rise_in_the_cell's_pressure_from_start_to_top_GPa": 1.15}}], "run_times": ["a search for paths on the learned potential PET-MAD-S 1.6 (101 atoms): 2,079 s on 16 vCPUs (Intel Xeon).", "r²SCAN relaxations and elastic bands in our DFT code, for a guest in a void, 12 runs (101 atoms): 60 to 149 s each on one H100.", "searches for saddles and their ends with a learned potential, and not DFT, 6 runs (101 atoms): 52 to 93 s each on one shared H100.", "searches for lower electronic states, and single points in r²SCAN, PBEsol and RPBE, in our DFT code, 7 runs (100 to 101 atoms): 60 to 194 s each on one H100.", "r²SCAN relaxation of an element's crystal in our DFT code (2 atoms): 7 s on 8 vCPUs (AMD EPYC).", "PBEsol relaxation of an element's crystal in our DFT code (2 atoms): 6 s on 8 vCPUs (AMD EPYC).", "RPBE relaxation of an element's crystal in our DFT code (2 atoms): 6 s on 8 vCPUs (AMD EPYC).", "searches for lower electronic states, and single points in r²SCAN, PBEsol and RPBE, in our DFT code, 2 runs (100 atoms): 44 to 48 s each on one H200."]}